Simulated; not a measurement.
{"formula": "V5Ga2C3", "space_group": "R-3m", "property": "Bader charges", "method": {"name": "r²SCAN, with Bader's analysis of the density", "program": "our DFT code", "known_error": "In our tests on over 100 crystals, our DFT code's and VASP's mean charges of an element differed by 0.01 e in the median, and by about 0.3 e at most, in perchlorates, where our DFT code's match a calculation with all the electrons."}, "notes": ["Sites are numbered by element in the order of the structure's list, and are given only where an element's atoms differ by 0.05 e or more.", "A Bader charge is not an oxidation state: in a salt it's usually smaller, and in an alloy it also counts how the atoms share the space.", "Our own script averages the atoms' charges, and gives any maximum of the density on a bond between two like atoms of a non-metal or metalloid to those atoms.", "Electrons between the atoms, as in an electride, count as an atom's unless the density has a maximum there."], "structure": {"cell": {"a": 2.919, "c": 45.544}, "sites": [["V", "3a", 0, 0, 0], ["V", "6c", 0, 0, 0.1908], ["V", "6c", 0, 0, 0.2831], ["Ga", "6c", 0, 0, 0.0965], ["C", "3b", 0, 0, 0.5], ["C", "6c", 0, 0, 0.3604]], "relaxed_in": "r²SCAN", "starting_structure": "a calculated one, made by putting other elements into a structure from the Materials Project or the Crystallography Open Database and relaxing it with the learned potential PET-OMat"}, "values": {"mean_charges_e": {"V": 1.29, "Ga": -0.62, "C": -1.73}, "charges_of_unlike_sites_e": {"V1": 1.56, "V2": 1.22, "V3": 1.22, "C1": -1.79, "C2": -1.7}, "mean_basin_volumes_Å3": {"V": 9.0, "Ga": 17.8, "C": 10.5}}, "ground_state": {"method": "r²SCAN", "program": "our DFT code", "energy_above_hull_meV_per_atom": 0, "magnetic_order": "none"}, "run_times": {"this_property": ["Our DFT code, r²SCAN single point with Bader charges (10 atoms, 1,058 k-points): 27 s on 4 vCPUs (AMD EPYC)."]}}